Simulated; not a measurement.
{"material": "amorphous SiO₂", "defect": "Sc in place of Si", "method": "These results are calculated by density functional theory, in the hybrid HSE06 unless a key names another functional. The film is modelled by 6 periodic cells, with no surface, which were chosen from 12 for a low energy, a wide gap and few dangling bonds. First the learned potential PET-MAD-S 1.6 quenched them from the melt at about 80 K/ps, with springs to keep hot anions from pairing. r²SCAN then aged each by keeping whichever of over 100 local disturbances lowered it, and r²SCAN+rVV10 relaxed it to zero stress. Plain r²SCAN then relaxed its atoms once more. Each site is a random Si atom of a cell. The film only relaxes about the defect, and isn't melted or annealed with it, so an impurity that was there during growth may be bonded otherwise. Our plane-wave PAW DFT code relaxed each charge at fixed volume and spin, first in r²SCAN (500 eV) from distorted starts and from the neighbouring charges' structures, and then in HSE06 (450 eV) from the best of those, at the k-point (¼, ¼, ¼), with Γ too for the band edges. Spin–orbit coupling and zero-point motion are left out. Charged cells have Kumagai and Oba's correction, and vertical levels that of Gake et al., both in our own code, with the film's dielectric constants from perturbation theory in r²SCAN, at Γ in one to three of its cells.", "known_error": "In our tests, mostly on vacancies, H and main-group guests in oxides and nitrides, a site's thermodynamic level in HSE06 moved by 0.05 eV in VASP at the same structures (root mean square), by 0.2 in a cell four times as large, and by 0.2 with 60% more starts, which moved a mean of six sites by 0.1. Most hardly moved, and a few by 1 eV or more. Those starts moved HSE06's vertical levels by 0.4 eV, and formation energies in both HSE06 and r²SCAN by 0.2, apart from two sites in Si₃N₄. Where we compared them, HSE06's gaps of such cells lay from about 1.5 eV under measured ones (SiO₂ and AlN) to about 1 over (Nb₂O₅), so whether a level near an edge is in a real film's gap isn't settled.", "check_against_measurements": "In HSE06, eleven vertical levels in amorphous oxides were 0.9 eV from measured absorption, photoemission and detrapping energies (root mean square), which misses our bar of 0.6, though an absorption also has the attraction that these leave out. The error in a change was 1.2 eV, against 2.1 for predicting none. HSE06's thermodynamic levels in two silicate glasses failed against redox potentials in melts: under 80% of pairs were in order, and changes were worse than predicting none. A melt compensates each charge and these cells don't, and the errors follow the defect's charge, by about 1 eV for each unit.", "warnings": ["Some of these results are doubtful; see the notes after them."], "definitions": "A level is the Fermi level at which two relaxed charges are equal in energy, whatever barrier lies between them. A vertical level keeps the atoms of its first charge, and has no attraction between electron and hole. Each method's edges are its own highest filled and lowest empty levels of the same cell with nothing added. They can be tail states, and they and the film's own traps can lie on the miscoordinated atoms that a fast quench leaves. U is the level at which a charge gains an electron less that at which it loses one. It is given only at sites where every carrier is on or beside the defect, and the spin on the Sc changes in both steps with no bond between anions made or broken, so its mean needn't be the difference of the mean levels. A carrier counts as spread if under about half of it lies in a sphere of 15 atoms' volume. So small a cell can't hold a shallow, hydrogen-like state. A state with no unpaired electron is spin-restricted. Each method has its own state of each charge, which is the lowest that it found, except that one with a spread carrier has to be 0.7 eV lower to count, and one with a carrier trapped elsewhere 0.5 eV. Charges that weren't tried can be lower, as the film itself can trap further carriers. A bond is any contact within 0.45 Å of the covalent radii's sum that no third atom bridges at over 80°. Formation energies have the Fermi level at the method's own valence edge, and exchange atoms with hcp Sc and Si. They leave out what the glass itself gained, where undoing the defect shows a gain. If the Sc held all the change, its formal valence would be the charge plus 4.", "charges_tried": ["0", "−1"], "sites": 6, "levels": [{"charges": "0/−1", "above_valence_edge_in_hse06_ev": {"mean": 2.03, "standard_deviation": 0.24, "sites": 6}, "below_conduction_edge_in_hse06_ev": {"mean": 5.46, "standard_deviation": 0.22, "sites": 6}, "above_valence_edge_by_site_in_hse06_ev": [2.25, 2.33, 1.75, 2.09, 2.03, 1.76], "above_valence_edge_in_r2scan_ev": {"mean": 1.29, "standard_deviation": 0.22, "sites": 6}, "notes_on_hse06": ["At all 6 sites the spin changes on the atoms beside the Sc, and hardly on the Sc itself."]}], "vertical_levels": [{"from_charge": "0", "to_charge": "−1", "above_valence_edge_in_hse06_ev": {"mean": 4.16, "standard_deviation": 0.4, "sites": 6}, "below_conduction_edge_in_hse06_ev": {"mean": 3.33, "standard_deviation": 0.39, "sites": 6}, "above_valence_edge_by_site_in_hse06_ev": [4.22, 4.77, 3.57, 4.32, 4.12, 3.97]}, {"from_charge": "−1", "to_charge": "0", "above_valence_edge_in_hse06_ev": {"mean": 0.75, "standard_deviation": 0.14, "sites": 6}, "below_conduction_edge_in_hse06_ev": {"mean": 6.75, "standard_deviation": 0.12, "sites": 6}, "above_valence_edge_by_site_in_hse06_ev": [0.91, 0.86, 0.65, 0.84, 0.69, 0.54]}], "states_in_hse06": [{"charge": "0", "sites_by_where_its_carriers_lie": {"on or beside the defect": 6}, "sites_where_it_is_the_lowest_of_the_charges_tried_somewhere_in_the_gap": 6, "sites_by_unpaired_electrons": {"1": 6}, "sites_by_element_with_most_spin": {"O": 6}, "spin_on_the_added_Sc_where_the_state_has_unpaired_electrons": {"mean": -0.02, "standard_deviation": 0.01, "sites": 6}, "bonds_of_the_added_Sc": {"O": {"mean_number": 5.0, "mean_length_angstrom": 2.06}}, "formation_energy_in_r2scan_ev": {"mean": 2.06, "standard_deviation": 0.37, "sites": 6}}, {"charge": "−1", "sites_where_it_is_the_lowest_of_the_charges_tried_somewhere_in_the_gap": 6, "sites_by_unpaired_electrons": {"0": 6}, "bonds_of_the_added_Sc": {"O": {"mean_number": 4.3, "mean_length_angstrom": 2.0}}, "formation_energy_in_r2scan_ev": {"mean": 3.35, "standard_deviation": 0.35, "sites": 6}}], "film": {"cells": 6, "atoms_in_a_cell": {"O": 72, "Si": 36}, "atoms_of_all_its_cells_by_number_of_bonds_in_r2scan": {"O": {"2": 432}, "Si": {"4": 216}}, "density_in_r2scan_rvv10_g_per_cm3": 2.26, "static_dielectric_constant_in_r2scan": 3.8, "electronic_dielectric_constant_in_r2scan": 2.14, "gap_in_hse06_ev": 7.49, "gap_in_r2scan_ev": 6.37, "cells_found_to_trap_one_hole_stably_with_nothing_added_in_hse06": "2 of 6", "cells_found_to_trap_one_electron_stably_with_nothing_added_in_hse06": "1 of 6"}, "notes_on_the_results": {"warnings": ["HSE06 often shares a hole between two O in silica, as at five of our six sites of Al there, where spin resonance finds it on one."]}, "run_times": ["a batch of r²SCAN relaxations in our DFT code, 51 runs (108 atoms): 15 to 944 s each on 16 vCPUs (AMD EPYC, Intel Xeon).", "a batch of r²SCAN single points in our DFT code, 6 runs (108 atoms): 9 to 12 s each on 16 vCPUs (AMD EPYC).", "a batch of HSE06 relaxations in our DFT code, 25 runs (108 atoms): 72 to 1,477 s each on 16 vCPUs (AMD EPYC, Intel Xeon).", "a batch of HSE06 single points in our DFT code, 12 runs (108 atoms): 28 to 373 s each on 16 vCPUs (AMD EPYC)."]}